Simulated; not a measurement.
{"formula": "Rb2CeSnS4", "space_group": "P2/m", "property": "Mössbauer parameters", "of": {"nucleus": "119Sn"}, "method": {"name": "r²SCAN+rVV10", "program": "dft", "known_error": "In our tests its isomer shifts missed 27 measured ones by 0.12 mm/s on average, and its splittings were typically a quarter off, and too large for tin(II)."}, "notes": ["The parameters are for atoms at rest. Velocities are for the γ ray of 23.87 keV. The splitting has the sign of eQVzz, for the excited level's tabulated quadrupole moment Q of −132 mb (Stone, IAEA, INDC(NDS)-0833, 2021).", "The isomer shift is against CaSnO₃ or SnO₂, from the density at the nucleus by a straight line that is fitted to the measured shifts of 27 sites. How well it ranks similar crystals hasn't been tested.", "Spin–orbit coupling is left out, which can move the gradients at and beside Ce and Sn. In our tests it moved some heavy elements' by next to nothing, and Bi's in Bi₂Se₃ by over half.", "The remaining notes are on the crystal's structure and ground state.", "r²SCAN leaves the 4f electron of trivalent Ce at the Fermi level, which can make an insulator a metal. A partly filled 4f shell has several states in r²SCAN, and a calculation can end in one that is up to 0.1 eV per atom above the lowest.", "The ground state's two gaps alone don't show whether spin–orbit coupling has inverted the bands.", "With spin–orbit coupling a gap in r²SCAN+rVV10 is usually too narrow, unless the bands are inverted, so it needn't be nearer the real one than the gap without."], "caution": "The crystal's structure or ground state is in some doubt; see the notes after the results.", "structure": {"cell": {"a": 7.29, "b": 4.16, "c": 7.836, "beta": 107.29}, "sites": [["Rb", "1a", 0, 0, 0], ["Rb", "1e", 0.5, 0.5, 0], ["Ce", "1f", 0, 0.5, 0.5], ["Sn", "1g", 0.5, 0, 0.5], ["S", "2m", 0.2222, 0, 0.6938], ["S", "2n", 0.2516, 0.5, 0.3057]], "relaxed_in": "r²SCAN+rVV10", "starting_structure": "a calculated one from the Alexandria database"}, "values": {"sites": {"Sn": {"isomer_shift_mm_per_s": 3.75, "quadrupole_splitting_mm_per_s": -0.11, "Vzz_1e21_V_per_m2": 1.25, "asymmetry": 0.68, "Vzz_axis": "towards a neighbouring S"}}}, "ground_state": {"method": "r²SCAN+rVV10", "program": "dft", "energy_above_hull_meV_per_atom": 63, "magnetic_order": "none"}, "notes_on_the_results": {"notes": ["By Löwdin's projections, Sn's valence shell holds 1.85 s and 1.63 p electrons, of which the p orbital along the axis of Vzz holds 0.53 electrons, and the two across it 0.55 each on average. These counts move charge from anions to cations, so they compare only between sites with like neighbours, and to about 0.03 electron. In our tests an imbalance of under 0.2 electron followed the gradient poorly. In a few test crystals an s electron was worth about +3.6 mm/s of shift, and a p electron −0.4.", "The remaining notes are on the crystal's structure and ground state.", "In r²SCAN+rVV10, a gap as narrow as this crystal's is often half the real one, or less.", "Its Ce comes out tetravalent, with no moment, which is doubtful in a compound without N, O, F or Cl: in our tests Ce was trivalent in all 30 such compounds that had a gap and a measured structure, though most of their formulas ask for that. So the real crystal, if it exists, may have moments on Ce, and then a narrower gap or none, whatever the method's usual error."]}, "run_times": {"this_property": ["r²SCAN+rVV10 single point with electric field gradients (8 atoms, 168 k-points): 70 s on 4 vCPUs (Intel Xeon).", "r²SCAN+rVV10 single point (8 atoms, 168 k-points): 90 s on 4 vCPUs (Intel Xeon).", "Together these used 11 vCPU-minutes."]}}